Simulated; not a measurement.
{"material": "amorphous SiO₂/largely crystalline HfO₂ with an oxide layer of 50% Bi and 50% Sn, at 3.6×10¹⁴ cations/cm²", "family": "thinner and thicker dipole layers between amorphous silica and largely crystalline hafnia", "design": {"dopant": "Bi", "codopant": "Sn", "share": 50, "cations": 4}, "added_cations_1e14_per_cm2": {"Bi": 1.81, "Sn": 1.81}, "method": "Learned potentials made this structure. NEP89 quenched the two films, and PET-MAD relaxed them, and then, with every mass set to 25 u, melted the middle of the stack at 5000 K, held it at 3200 K for 4.5 ps, cooled it to 1400 K in 9 ps and then to 100 K, and relaxed it. r²SCAN at 500 eV (PAW, Γ point, dipole correction) then relaxed it for up to 12 steps, towards 0.12 eV/Å. Atoms tagged 0 stayed where the potentials put them, and those tagged 2 moved as one body. The undoped stacks' and crystalline oxides' values were calculated beforehand in the DFT code, with the same PAW files. A threshold shift is the vacuum step of a blank, which is the same stack with a layer of HfO₂, less this stack's. The blank's layer has as many cations as this one. What HSE06 adds to the blank is taken from a blank with eight. No cell was tested for whether bonds still join the silica to the hafnia.", "check_against_measurements": "At this dose the method failed its check. With La, Al and Y, mean shifts from the blank were 0.165 V off, where predicting no shift gives 0.166, though the three came out in the measured order. From the stack with no layer, which wasn't the check's zero, they were 0.05 V off. The measured values were interpolated or scaled from other doses, and the other elements and quantities are unchecked at this one. No measured shift was compared for Bi. No measured shift was compared for Sn.", "limits": "There is no silicon channel, gate metal or fixed charge, and the layer was put at the interface by hand. The potentials have no explicit long-range electrostatics. PET-MAD's energies favour large dipoles more than r²SCAN's do, so it probably exaggerates differences between layers. The slab's free faces can set its gap. The melt's height is fixed by an assumed volume for each oxide, which the added thickness mostly repeats.", "note": "This is one small glass. Its step scatters from glass to glass by 0.6 to 1.2 V, depending on the layer, so only the mean of many is a prediction. A state's shares are as the DFT code divides it among the atoms, and another division would give other shares.", "zero_of_the_shifts": "The blank only adds HfO₂ to HfO₂, which should shift nothing, yet its vacuum step lies 0.21 ± 0.05 V from that of the stack with no layer, for an unknown cause. So the zero of these shifts is unsure by about that much, and those from the blank were mostly more negative than the measured ones. This layer's mean shift is negative from the blank and positive from the stack with no layer, so the calculation doesn't show which way it moves a threshold.", "threshold_shift_of_all_cells_V": {"mean": -0.192, "standard_error": 0.061, "cells": 123, "mean_from_the_stack_with_no_layer": 0.01}, "r2SCAN": {"vacuum_step_hafnia_less_silica_eV": -1.337, "slab_gap_eV": 3.091, "highest_filled_state_shares": {"O": 0.95, "Si": 0.0, "Hf": 0.05, "Bi": 0.0, "Sn": 0.0}, "lowest_empty_state_shares": {"O": 0.57, "Si": 0.03, "Hf": 0.08, "Bi": 0.03, "Sn": 0.3}, "threshold_shift_V": -0.538, "largest_force_left_eV_per_angstrom": 0.116, "dopants": {"Bi": {"effective_coordination_number": 4.01, "oxygen_bond_angstrom": 2.214, "share_of_its_oxygens_on_Si": 0.25, "share_of_its_oxygens_on_Hf": 0.88}, "Sn": {"effective_coordination_number": 3.97, "oxygen_bond_angstrom": 1.943, "share_of_its_oxygens_on_Si": 0.29, "share_of_its_oxygens_on_Hf": 0.71}}, "Si_O_Si_bridges": 41, "oxygens_on_one_Si": 14, "O_O_bonds": 0}, "structure_from_the_learned_potentials": {"cell_angstrom": [10.5, 10.5, 28.0], "elements": "O Si Si Si O O O Si O O O Si Si O Si O Si Si Si O Si O O Si O O O Si Si O O O O O Si O O Si O O Si O O O O Si O O Si O O O O Si O Si O O O Si Si O O Si O O O O O O O O Hf O O Hf O O O O Hf O O Hf Hf O Hf O O O Hf O Hf O O O O O Hf O Hf O O O Hf O O Hf O O Hf Hf O O Hf O O O O Hf Hf O O O O Hf O Hf O O Hf O O O Hf O O O Hf O Hf O O Hf O Bi O Sn Bi O O O O O Sn", "tags": "11100011111001000110111001011001110001011000001100101011000001110010000121212211121221122211111221212111221211112122221122111122221211222222112111111111111", "positions_angstrom": [[3.91, 4.384, 12.499], [3.215, 4.8, 11.088], [6.618, 7.098, 9.121], [1.159, 3.825, 5.938], [6.919, 7.622, 5.954], [6.469, 1.469, 6.175], [10.273, 3.938, 9.782], [0.045, 4.207, 11.365], [1.307, 0.132, 14.226], [7.153, 10.269, 10.896], [3.669, 8.955, 11.174], [8.874, 3.632, 6.263], [10.361, 4.846, 8.439], [6.768, 9.152, 14.471], [3.841, 4.795, 5.742], [1.033, 4.197, 7.525], [7.846, 0.888, 6.852], [8.103, 0.802, 9.989], [3.428, 10.182, 10.155], [4.77, 3.497, 5.343], [7.856, 5.78, 11.466], [9.727, 0.701, 10.131], [9.725, 9.053, 18.5], [8.081, 8.376, 6.837], [1.217, 0.791, 8.175], [9.39, 5.274, 11.732], [1.856, 8.238, 7.355], [6.041, 1.006, 11.176], [0.52, 10.49, 9.391], [8.982, 2.022, 6.557], [10.392, 9.069, 8.807], [7.551, 5.978, 9.863], [5.705, 7.742, 10.267], [6.703, 4.901, 12.177], [2.26, 1.358, 7.072], [3.602, 4.779, 7.341], [3.718, 9.927, 8.565], [9.684, 2.663, 13.921], [2.317, 4.683, 5.149], [7.156, 2.076, 10.532], [2.499, 0.444, 15.293], [7.567, 8.204, 8.397], [1.594, 2.268, 5.923], [10.159, 4.002, 5.312], [4.715, 6.122, 5.42], [6.066, 3.047, 6.226], [3.492, 6.355, 10.723], [4.554, 0.828, 10.533], [0.318, 7.854, 7.831], [0.245, 6.421, 8.604], [1.816, 10.44, 10.398], [8.157, 9.908, 6.296], [1.61, 4.653, 11.386], [4.162, 3.597, 8.283], [10.423, 3.017, 12.49], [4.452, 7.553, 11.263], [7.372, 3.883, 5.702], [3.384, 2.216, 7.884], [7.768, 0.681, 8.438], [3.17, 9.232, 7.189], [5.41, 7.195, 6.43], [3.825, 3.928, 9.839], [7.832, 7.21, 12.224], [0.35, 9.296, 14.31], [5.585, 6.609, 7.945], [2.811, 0.039, 6.296], [4.897, 7.22, 12.772], [9.612, 7.793, 6.71], [8.996, 4.578, 7.586], [4.389, 8.449, 6.498], [5.712, 3.369, 7.798], [1.583, 7.173, 16.994], [4.225, 0.031, 22.422], [8.715, 3.861, 14.376], [5.697, 0.032, 21.037], [5.421, 9.565, 16.502], [2.932, 8.788, 22.794], [8.217, 7.03, 20.843], [9.617, 9.077, 13.302], [7.086, 5.033, 19.257], [0.465, 2.432, 17.141], [8.22, 3.531, 20.844], [10.112, 9.295, 15.776], [4.225, 3.531, 22.425], [6.809, 5.284, 21.328], [4.189, 5.494, 18.503], [5.418, 5.476, 13.589], [5.692, 7.032, 21.035], [0.126, 1.781, 22.845], [0.125, 8.782, 22.847], [8.109, 3.304, 18.671], [6.923, 8.794, 19.315], [3.05, 3.832, 18.706], [7.301, 9.65, 17.036], [9.501, 6.692, 15.169], [2.971, 0.032, 20.836], [5.373, 8.78, 22.85], [8.517, 6.584, 17.464], [9.477, 3.531, 22.425], [5.819, 1.228, 12.755], [1.558, 5.286, 21.323], [1.778, 1.955, 19.079], [4.428, 2.612, 18.014], [1.82, 0.578, 16.82], [1.562, 1.783, 21.322], [0.441, 7.035, 21.032], [6.916, 6.138, 14.879], [6.812, 1.781, 21.33], [7.065, 1.693, 19.17], [9.426, 1.574, 18.182], [2.881, 7.623, 15.463], [8.429, 5.097, 15.881], [5.697, 3.532, 21.038], [7.073, 3.686, 16.881], [1.561, 8.784, 21.32], [0.446, 0.033, 21.031], [0.123, 5.283, 22.848], [5.37, 5.283, 22.851], [6.005, 0.987, 15.649], [2.766, 0.178, 18.663], [9.475, 7.032, 22.424], [8.223, 0.025, 20.844], [1.698, 5.386, 19.203], [2.066, 3.702, 16.92], [4.546, 10.475, 17.954], [8.222, 10.332, 18.681], [2.969, 3.534, 20.841], [9.48, 0.029, 22.424], [8.183, 5.284, 22.798], [8.186, 1.784, 22.799], [10.093, 7.814, 17.057], [2.929, 5.288, 22.794], [4.261, 7.885, 17.057], [3.561, 9.668, 15.289], [6.81, 8.782, 21.328], [2.965, 7.041, 20.838], [0.444, 3.534, 21.032], [2.933, 1.785, 22.793], [4.222, 7.034, 22.423], [5.373, 1.781, 22.85], [2.847, 6.951, 18.672], [4.878, 3.865, 14.9], [8.183, 8.781, 22.801], [8.232, 7.792, 13.992], [8.844, 1.281, 13.755], [2.699, 3.842, 14.562], [3.564, 5.975, 14.775], [5.402, 2.708, 16.373], [6.589, 6.874, 18.343], [2.115, 8.86, 19.124], [1.409, 8.069, 14.257], [0.258, 2.479, 15.147], [9.624, 4.005, 17.328], [3.335, 1.794, 15.053], [7.096, 0.536, 14.036]]}, "structure_after_r2SCAN": {"cell_angstrom": [10.5, 10.5, 28.0], "elements": "O Si Si Si O O O Si O O O Si Si O Si O Si Si Si O Si O O Si O O O Si Si O O O O O Si O O Si O O Si O O O O Si O O Si O O O O Si O Si O O O Si Si O O Si O O O O O O O O Hf O O Hf O O O O Hf O O Hf Hf O Hf O O O Hf O Hf O O O O O Hf O Hf O O O Hf O O Hf O O Hf Hf O O Hf O O O O Hf Hf O O O O Hf O Hf O O Hf O O O Hf O O O Hf O Hf O O Hf O Bi O Sn Bi O O O O O Sn", "tags": "11100011111001000110111001011001110001011000001100101011000001110010000121212211121221122211111221212111221211112122221122111122221211222222112111111111111", "positions_angstrom": [[4.06, 4.556, 12.462], [3.322, 4.907, 11.059], [6.628, 7.104, 9.106], [1.159, 3.825, 5.938], [6.919, 7.622, 5.954], [6.469, 1.469, 6.175], [10.342, 3.941, 9.777], [0.17, 4.303, 11.32], [1.533, 0.366, 14.059], [7.162, 10.355, 10.933], [3.727, 9.05, 11.182], [8.874, 3.632, 6.263], [10.361, 4.846, 8.439], [6.923, 9.371, 14.336], [3.841, 4.795, 5.742], [1.033, 4.197, 7.525], [7.846, 0.888, 6.852], [8.115, 0.841, 9.979], [3.44, 10.242, 10.143], [4.77, 3.497, 5.343], [7.991, 5.882, 11.421], [9.735, 0.719, 10.123], [9.945, 9.369, 18.352], [8.081, 8.376, 6.837], [1.217, 0.791, 8.175], [9.535, 5.401, 11.65], [1.856, 8.238, 7.355], [6.049, 1.113, 11.127], [0.521, 10.492, 9.39], [8.982, 2.022, 6.557], [10.392, 9.069, 8.807], [7.575, 5.994, 9.839], [5.769, 7.83, 10.238], [6.887, 5.013, 12.21], [2.26, 1.358, 7.072], [3.602, 4.779, 7.341], [3.718, 9.927, 8.565], [9.853, 2.853, 13.877], [2.317, 4.683, 5.149], [7.18, 2.146, 10.459], [2.703, 0.693, 15.149], [7.567, 8.204, 8.397], [1.594, 2.268, 5.923], [10.159, 4.002, 5.312], [4.715, 6.122, 5.42], [6.066, 3.047, 6.226], [3.59, 6.456, 10.68], [4.565, 0.906, 10.487], [0.318, 7.854, 7.831], [0.245, 6.421, 8.604], [1.824, 10.459, 10.393], [8.157, 9.908, 6.296], [1.72, 4.769, 11.345], [4.162, 3.597, 8.283], [10.562, 3.117, 12.428], [4.526, 7.661, 11.239], [7.372, 3.883, 5.702], [3.384, 2.216, 7.884], [7.768, 0.681, 8.438], [3.17, 9.232, 7.189], [5.41, 7.195, 6.43], [3.877, 3.972, 9.835], [7.998, 7.353, 12.101], [0.564, 9.54, 14.149], [5.585, 6.609, 7.945], [2.811, 0.039, 6.296], [5.014, 7.367, 12.74], [9.612, 7.793, 6.71], [8.996, 4.578, 7.586], [4.389, 8.449, 6.498], [5.712, 3.369, 7.798], [1.793, 7.478, 16.861], [4.463, 0.335, 22.282], [8.984, 4.134, 14.302], [5.935, 0.336, 20.897], [5.612, 9.82, 16.41], [3.17, 9.092, 22.654], [8.455, 7.334, 20.702], [9.801, 9.312, 13.172], [7.319, 5.335, 19.117], [0.68, 2.674, 17.049], [8.459, 3.835, 20.704], [10.367, 9.58, 15.631], [4.463, 3.836, 22.284], [7.047, 5.588, 21.188], [4.406, 5.77, 18.372], [5.585, 5.65, 13.565], [5.93, 7.336, 20.895], [0.364, 2.085, 22.705], [0.364, 9.087, 22.707], [8.349, 3.601, 18.552], [7.132, 9.085, 19.168], [3.262, 4.132, 18.583], [7.519, 9.941, 16.88], [9.688, 6.986, 15.032], [3.21, 0.336, 20.696], [5.611, 9.084, 22.71], [8.755, 6.872, 17.348], [9.715, 3.835, 22.285], [5.847, 1.41, 12.699], [1.797, 5.59, 21.183], [1.981, 2.246, 18.945], [4.624, 2.863, 17.939], [2.038, 0.824, 16.682], [1.8, 2.087, 21.181], [0.679, 7.339, 20.892], [7.109, 6.39, 14.786], [7.05, 2.086, 21.19], [7.285, 2.002, 19.018], [9.65, 1.846, 18.083], [3.076, 7.884, 15.32], [8.651, 5.384, 15.771], [5.935, 3.836, 20.898], [7.29, 3.97, 16.762], [1.799, 9.088, 21.18], [0.684, 0.337, 20.891], [0.362, 5.587, 22.707], [5.608, 5.587, 22.71], [6.19, 1.254, 15.559], [2.973, 0.464, 18.534], [9.713, 7.336, 22.284], [8.461, 0.33, 20.704], [1.919, 5.692, 19.06], [2.266, 3.97, 16.802], [4.759, 10.742, 17.853], [8.43, 10.629, 18.534], [3.208, 3.838, 20.7], [9.718, 0.333, 22.284], [8.421, 5.588, 22.658], [8.424, 2.088, 22.659], [10.316, 8.12, 16.924], [3.168, 5.592, 22.654], [4.448, 8.146, 16.934], [3.78, 9.93, 15.161], [7.048, 9.086, 21.188], [3.203, 7.345, 20.698], [0.682, 3.838, 20.892], [3.171, 2.089, 22.653], [4.46, 7.338, 22.283], [5.612, 2.086, 22.71], [3.076, 7.248, 18.533], [5.055, 4.112, 14.878], [8.421, 9.085, 22.66], [8.399, 8.023, 13.839], [8.938, 1.52, 13.766], [2.849, 4.074, 14.502], [3.716, 6.18, 14.734], [5.63, 2.964, 16.327], [6.828, 7.162, 18.198], [2.326, 9.154, 18.994], [1.624, 8.308, 14.089], [0.451, 2.644, 15.066], [9.848, 4.268, 17.202], [3.527, 2.046, 14.917], [7.195, 0.757, 13.917]]}, "run_times": ["melt and quench of 2 cells with the learned potential PET-MAD, 64 runs (155 atoms): 1,879 to 5,284 s each on 4 vCPUs (AMD EPYC, Intel Xeon).", "r²SCAN relaxation, 128 runs (155 atoms): 81 to 1,087 s each on 16 vCPUs (AMD EPYC, Intel Xeon).", "HSE06 single point, 4 runs (155 atoms): 502 to 830 s each on 16 vCPUs (AMD EPYC, Intel Xeon)."]}